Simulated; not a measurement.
{"formula": "PaVO4F", "space_group": "C2/m", "property": "refractive index and optical absorption", "method": {"name": "r²SCAN by independent particles, moved to HSE06's gap, without excitons, local fields, phonons or spin–orbit coupling", "program": "dft", "known_error": "We have no test on magnets, and in our tests on 54 other crystals with direct gaps over 1.2 eV, it missed the refractive index measured below the gap by 3% on average."}, "notes": ["HSE06 can hold up moments and open a false gap in a compound that is really a metal, as many with one d electron or a mixed valence are.", "The onsets share the error of HSE06's gap. In our tests on seven magnetic oxides of Ti or V, HSE06's gap was 0.9 to 2.2 eV wider than the measured one.", "Coordinates of k are in the reciprocal axes of the conventional cell.", "The remaining notes are on the crystal's structure and ground state.", "Few compounds of Pa have been made, so a missing competing phase is likelier than usual.", "r²SCAN can choose the wrong magnetic order, or give one to a crystal that really has none."], "caution": "Some of these results are doubtful; see the notes after them.", "values": {"refractive_index_at_long_wavelengths": 2.1, "electronic_permittivity": 4.43, "refractive_index_at_589_nm": 2.3, "refractive_index_at_589_nm_by_polarisation": {"at 50° from a": 2.24, "at 33° from c": 2.3, "along b": 2.37}, "birefringence_at_long_wavelengths": 0.041, "birefringence_at_589_nm": 0.135, "abbe_number": null, "onset_of_direct_absorption_at_1_per_μm_eV": 2.54, "onset_above_band_gap_eV": 0.06, "onset_of_direct_absorption_at_10_per_μm_eV": 2.59, "direct_absorption_at_589_nm_per_μm": 0, "efficiency_of_an_ideal_solar_cell_0.5_μm_thick_by_direct_absorption_percent": 11.4}, "structure": {"cell": {"a": 9.545, "b": 6.883, "c": 6.808, "beta": 107.46}, "sites": [["Pa", "4i", 0.2204, 0, 0.1101], ["V", "4i", 0.3536, 0, 0.6996], ["O", "4i", 0.2505, 0, 0.4477], ["O", "4i", 0.4575, 0, 0.236], ["O", "8j", 0.2042, 0.311, 0.1487], ["F", "4i", 0.0176, 0, 0.8309]], "relaxed_in": "r²SCAN", "starting_structure": "a calculated one from the Alexandria database"}, "ground_state": {"method": "r²SCAN", "program": "dft", "energy_above_hull_meV_per_atom": 62, "magnetic_order": "antiferromagnetic"}, "notes_on_the_results": {"notes": ["Every transition is moved up by 1.92 eV, which makes the least direct gap 2.54 eV, as in HSE06. The band gap in HSE06 is 2.48 eV, and without phonons nothing is absorbed between the two.", "The transition across r²SCAN's least direct gap, at a point near k = (0, 0.46, 0), is weak: its Kane energy 2|p|²/m is 0.02 eV, as a mean over polarisations. No transition at that point up to 3.0 eV higher has a mean Kane energy of 1 eV. But absorption is strong just above that gap, so the transition across the least direct gap doesn't describe the edge.", "The polarisations' onsets lie close together: their spread, from where one reaches 1 per μm to where all do, is 0.03 eV.", "Up to 10 eV, the mean ε₂, smoothed by 0.1 eV, has peaks of 4.8 at 3.0 eV, 5.0 at 6.2 eV and 4.4 at 8.3 eV.", "The mean index rises by 0.5791 from 656 to 486 nm, for an Abbe number of 2.3, which doesn't count, since the crystal absorbs at or near those wavelengths.", "Sunlight (AM1.5G) offers 6.4 mA/cm² above the band gap of 2.48 eV, of which a film 500 nm thick on a mirror, with no reflection at its front, absorbs 5.7 by direct transitions. With only the radiative loss of a perfect absorber with that gap, a film's efficiency would be 11.4%. That is as uncertain as the absorption near the edge.", "The shift exceeds the gap that it corrects, so the strength of the absorption near the edge is uncertain. Where that absorption is strong, the index is uncertain too, even at long wavelengths. In a magnet one shift for all transitions is crude, and those within an ion's own shell, which colour many such crystals, are missing. If p, d or f levels of Pa form a band edge, spin–orbit coupling mixes them, which can brighten a weak or forbidden transition, though not one that parity forbids. r²SCAN misplaces the f levels of Pa, so the transitions from or to them are unreliable.", "The remaining notes are on the crystal's structure and ground state.", "Without a U, the gap in r²SCAN of a compound with moments on an open d shell can be several times too narrow."]}, "run_times": {"this_property": ["HSE06 single point with band energies (14 atoms, 45 k-points, bands at 7 k-points, spin-polarised): 5.1 min on 16 vCPUs (Intel Xeon).", "r²SCAN single point with independent-particle optics, 2 runs (14 atoms, 192 k-points, spin-polarised): 62 s (1 k-point for the optics, 53 empty bands) and 8.4 min (79 empty bands, k·p interpolation between the k-points) on 16 vCPUs (Intel Xeon).", "Together these used 3.9 vCPU-hours."]}}